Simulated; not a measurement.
{"material": "amorphous Zr₉₀La₁₀ oxynitride with 39% N", "nominal_atomic_percent": {"La": 3.8, "N": 24.18, "O": 37.82, "Zr": 34.2}, "how_its_cells_were_made": "The learned potential PET-MAD-S 1.6 cooled 6 melts of about 100 atoms (starting temperature 4000 to 4500 K) at 88 to 890 K/ps, with its pressure corrected to DFT's, to 45% of their starting temperature, and then to 300 K in a few ps. VASP, in r²SCAN+rVV10 without spin, then relaxed each glass's atoms and volume at 0 K. Springs kept the hot anions from pairing. So fast a quench leaves more disorder than a real glass has, and the composition may really crystallise or unmix.", "cell": "Number 3 of 6. One cell's values scatter about the glass's.", "atoms_in_the_cell": {"La": 4, "N": 24, "O": 38, "Zr": 34}, "structure": {"method": "A learned potential's quench, last relaxed in r²SCAN+rVV10 by our DFT code.", "cubic_cell_side_angstrom": 11.051, "positions_angstrom": {"La": [[8.41, 10.79, 6.52], [10.96, 7.78, 10.89], [0.99, 4.64, 5.88], [9.17, 6.97, 7.21]], "N": [[7.72, 10.46, 8.93], [4.45, 6.81, 4.09], [9.23, 3.37, 2.56], [1.08, 3.64, 0.92], [5.64, 5.78, 1.85], [7.66, 8.47, 6.47], [6.29, 8.32, 1.26], [8.63, 5.66, 1.5], [7.12, 7.4, 9.54], [4.34, 8.34, 8.99], [7.58, 1.9, 10.35], [4.21, 0.91, 2.24], [7.03, 0.16, 2.37], [9.63, 4.07, 10.14], [1.57, 1.1, 2.71], [1.69, 1.79, 5.94], [9.97, 0.8, 3.83], [8.8, 9.72, 0.6], [5.39, 10.85, 10.44], [6.66, 5.13, 4.82], [1.29, 3.73, 3.77], [3.59, 3.74, 2.26], [10.89, 10.91, 6.79], [4.25, 5.3, 9.58]], "O": [[2.22, 10.78, 8.29], [10.14, 1.33, 8.92], [1.96, 2.56, 9.51], [3.94, 0.7, 4.98], [0.33, 6.68, 2.05], [4.61, 3.29, 4.92], [5.77, 6.66, 7.08], [6.35, 9.24, 4.1], [6.7, 2.89, 1.93], [5.78, 10.7, 7.22], [4.61, 8.82, 6.11], [1.71, 6.61, 4.27], [6.64, 1.27, 4.87], [10.34, 8.36, 8.58], [9.61, 8.98, 3.16], [10.93, 3.48, 7.77], [10.03, 5.84, 4.79], [7.57, 1.95, 7.4], [7.83, 7.19, 3.69], [0.72, 9.62, 0.96], [5.56, 3.78, 7.7], [6.67, 4.68, 10.65], [10.91, 8.16, 5.89], [3.75, 9.3, 3.37], [8.35, 3.24, 4.97], [4.42, 2.7, 10.75], [3.42, 8.93, 0.8], [2.21, 7.42, 6.98], [1.75, 8.49, 9.48], [2.17, 9.85, 5.84], [3.17, 6.23, 1.13], [8.01, 4.8, 7.74], [1.13, 5.97, 9.81], [10.09, 1.21, 0.96], [2.54, 4.72, 7.63], [2.45, 0.28, 0.15], [4.27, 1.5, 8.02], [1.0, 9.58, 3.51]], "Zr": [[9.06, 0.48, 10.35], [4.58, 4.67, 0.53], [3.03, 2.31, 3.88], [0.05, 2.57, 2.55], [10.4, 10.52, 2.05], [6.53, 3.21, 5.92], [8.48, 5.12, 3.65], [2.87, 6.77, 8.8], [2.68, 2.13, 0.71], [0.57, 4.09, 9.95], [3.38, 9.81, 10.03], [4.47, 7.63, 2.04], [6.02, 8.67, 7.8], [0.9, 1.4, 7.79], [5.01, 4.89, 3.63], [7.67, 9.06, 2.58], [3.74, 3.47, 8.59], [6.24, 5.54, 8.68], [6.98, 9.33, 10.55], [6.22, 0.96, 8.87], [8.36, 3.66, 0.68], [3.76, 10.96, 6.78], [8.14, 1.79, 3.44], [1.76, 5.21, 2.28], [7.14, 6.46, 0.56], [0.7, 0.17, 4.94], [6.35, 7.34, 5.11], [5.88, 1.25, 1.0], [2.46, 10.3, 2.07], [0.85, 9.11, 7.52], [3.03, 8.07, 5.1], [9.0, 3.15, 8.44], [5.37, 10.96, 3.76], [10.91, 7.58, 3.92]]}}, "density": {"method": "The volume that VASP's r²SCAN+rVV10 gave after the learned potential's quench.", "known_error": "It was 4% from the measured density (root mean square) in 45 oxide glasses and dense films.", "g_per_cm3": 5.66}, "thermal_conductivity": {"method": "Calculated by the harmonic theory of Allen and Feldman, in r²SCAN+rVV10 without spin, by our plane-wave PAW DFT code. That relaxed the cell's atoms again at its volume, to 0.003 eV/Å, and found its force constants by perturbation theory, at 500 eV and Γ. They were interpolated to 4×4×4 wavevectors, with the long-ranged forces of the Born charges. A mode's diffusivity sums its couplings to the others by the heat flux, and we gave that sum's delta function a Gaussian's standard deviation of 1.1 meV, which is four spacings of the lower half of the modes. The modes have Bose–Einstein statistics, and the structure is frozen at every temperature. Anharmonicity, the long free paths of sound waves, any electrons' heat and a film's interfaces are left out.", "known_error": "It usually reads low, and it failed its check on films. For about 55 bulk oxide glasses at room temperature, it gave a median 0.8 of the measured value, and 0.65 to 1.1 for eight in ten. About a quarter of those were measured as diffusivities, which we multiplied by our own heat capacities. For 19 oxide and nitride films the median was 0.8 too, but that range was 0.5 to 1.6, and it predicted the changes between one laboratory's films no better than assuming none. In–Zn and In–Ga–Zn oxides read 0.45 to 0.75, and no oxide of Hf or Zr could be checked. Other temperatures are nearly unchecked, and the cold values can be much lower still, as Si₃N₄'s was at 100 K.", "at_300_k_w_per_m_k": 0.943, "along_x_y_and_z_at_300_k_w_per_m_k": [0.923, 0.929, 0.978], "by_temperature_w_per_m_k": {"100 K": 0.473, "150 K": 0.658, "200 K": 0.789, "250 K": 0.88, "300 K": 0.943, "400 K": 1.02, "500 K": 1.06, "600 K": 1.09}}, "dielectric_response": {"method": "Perturbation theory in r²SCAN+rVV10 by our DFT code, on a shifted 2×2×2 mesh, with the ions' part from the harmonic modes at Γ. One soft mode can dominate that part in a cell.", "known_error": "These weren't themselves checked against measurements. In 356 oxide cells both constants were a median 2% above those of a method in VASP, whose static constant erred by about 25% against measured oxides. That one was 1.6 to 1.8 times too high for five of nine films with much La or Zr, and only 0.4 to 0.6 of the four highest measured constants, those of Nb₂O₅, SrTa₂O₆, LaLuO₃ and a bismuth borate.", "electronic_dielectric_constant": 6.01, "static_dielectric_constant": 31.1, "mean_born_charges_e": {"La": 4.45, "N": -3.35, "O": -2.79, "Zr": 4.96}}, "notes_on_the_results": {"remarks": ["1 of the 6 melts showed Bragg peaks at first, and ended amorphous only when cooled again, faster."]}, "run_times": ["r²SCAN+rVV10 relaxation, perturbation theory with a field and Allen–Feldman sums in our DFT code (100 atoms): 566 s on 16 vCPUs (AMD EPYC)."]}